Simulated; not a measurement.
{"formula": "SbO2", "space_group": "Pna2_1", "property": "relaxed structure and ground state", "method": {"name": "optB86b-vdW", "program": "VASP 6.6.1", "in_general": "The crystal is relaxed with density functional theory in VASP, a plane-wave PAW code, using optB86b-vdW, a nonlocal van der Waals functional, with spin. DFT starts from a learned potential's guess (PET-MAD or PET-OMat) where that lies near the starting structure, and from the starting structure too where the guess goes far. A few collinear magnetic orders are tried wherever a moment survives, and the relaxation keeps the starting symmetry unless such an order lowers it. All this is at 0 K, for perfectly ordered crystals, without zero-point energy, spin–orbit coupling or a Hubbard U. VASP gives the energies, forces and stresses, and our own optimiser moves the atoms and the cell, with the stress corrected for the finite cutoff.", "caveats": ["This is the usual orthorhombic Sb₂O₄. An early report has it as cubic."]}, "values": {"volume_Å3_per_atom": 13.2, "density_g_per_cm3": 6.45, "formation_energy_eV_per_atom": -1.467, "band_gap_eV": 2.07, "least_direct_gap_eV": 2.08, "magnetic_order": "none"}, "structure": {"cell": {"a": 5.495, "b": 4.861, "c": 11.863}, "sites": [["Sb", "4a", 0.0258, 0.0316, 0], ["Sb", "4a", 0.127, 0.5018, 0.2478], ["O", "4a", 0.076, 0.8065, 0.8067], ["O", "4a", 0.1472, 0.6654, 0.4063], ["O", "4a", 0.1606, 0.303, 0.688], ["O", "4a", 0.1825, 0.3427, 0.0929]], "relaxed_in": "optB86b-vdW", "starting_structure": "a measured one from the Crystallography Open Database", "before_relaxation": {"space_group": "Pna2_1", "cell": {"a": 5.434, "b": 4.809, "c": 11.779}, "sites": [["Sb", "4a", 0.0225, 0.0358, 0], ["Sb", "4a", 0.1273, 0.5008, 0.2483], ["O", "4a", 0.0822, 0.7979, 0.8052], ["O", "4a", 0.1482, 0.668, 0.4076], ["O", "4a", 0.1512, 0.2946, 0.6912], ["O", "4a", 0.1825, 0.3428, 0.0952]]}}, "measured": ["Measured at an unlisted temperature: a = 5.434 Å, b = 4.809 Å and c = 11.779 Å (Amador et al., Inorganic Chemistry, 1988; COD 9012516). The relaxed volume is 2.9% larger. In the measured cell, the relaxed fractional coordinates put every atom within 0.07 Å of its measured place."], "notes_on_the_results": {"notes": ["Relaxed SbO₂: space group Pna2_1, 24 atoms in the primitive cell, 13.20 Å³ per atom, 6.45 g/cm³", "Neighbours: Sb1 has 7 O (4 at 2.06 to 2.27, 1 at 2.56 and 2 at 2.94 to 3.03 Å) [2 more O at 3.63 to 3.69 Å]. Sb2 has 6 O at 1.98 to 2.04 Å [SbO₆ octahedron, angles 80 to 101°]. O1 has 3 Sb (1 at 1.99, 1 at 2.01 and 1 at 2.56 Å, the nearest two 133° apart). O2 has 3 Sb (1 at 2.04, 1 at 2.08 and 1 at 2.21 Å). O3 has 4 Sb (2 at 1.98 to 2.00 and 2 at 2.94 to 3.03 Å, the nearest two 134° apart). O4 has 3 Sb (1 at 2.02, 1 at 2.06 and 1 at 2.27 Å). The shortest Sb–Sb distance is 3.47 Å.", "Formation energy: −1.467 eV per atom, from rhombohedral Sb (space group R-3m) and O₂ molecules.", "Magnetism: no moments survive from a start with parallel spins.", "Band gap (optB86b-vdW): 2.07 eV, indirect, from Γ to a point near k = (0, 0, 0.27). At their nearest, the two edges' k-points lie 0.14 Å⁻¹ apart. The least direct gap is 2.08 eV, at a point near k = (0, 0, 0.17). Here k is in the reciprocal axes of the conventional cell."]}, "run_times": {"this_calculation": ["VASP, optB86b-vdW single point, 2 runs (24 atoms): 1.7 min (60 k-points) and 2.8 min (18 k-points, spin-polarised, light settings) on 32 vCPUs (AMD EPYC).", "The learned potential PET-OMat, finite-difference Hessian to precondition DFT's relaxation (24 atoms): 11 s on 4 vCPUs (Intel Xeon).", "VASP, optB86b-vdW relaxation (24 atoms, 18 k-points, 3 steps): 3.5 min on 32 vCPUs (AMD EPYC).", "VASP, optB86b-vdW single point with band energies (24 atoms, 36 k-points, bands at 90 k-points): 5.6 min on 32 vCPUs (AMD EPYC).", "Together these used 7.3 vCPU-hours."]}}